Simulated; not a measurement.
{"property": "core-level binding energies and their shifts (XPS)", "surface": "Si(100)-(2×1), with one NH₂ and one H on each dimer, and every NH₂ on the same side of the row", "species": "HCOOH (formic acid), after a reaction on the surface. 1 of its O is bonded to 1 Si of the surface; its C is bonded to 1 Si of the surface. It has gone into one of the slab's bonds. Within the slab 1 Si–Si bond opened.", "structure_from": "r²SCAN+rVV10 in our DFT code relaxed it, after a search with a learned potential. That search was for the whole adsorbate and met this product on the way, so other products may lie lower, and the barrier to it wasn't calculated. In that functional it lies at -1.02 eV from the clean slab and the free adsorbate.", "series": ["Core levels of the products of the adsorption of HCOOH on Si(100), changing how the surface is ended"], "slab": "The slab was cut from the bulk crystal, with 7 atomic layers and an H-capped back. The lowest 2 layers and their H are held. The top's arrangement is the lowest in DFT of several that annealing with the learned potential PET-MAD-S proposed. Here its cell has 56 Si, 30 H, 4 N, 2 O and C in all, on 1.18 nm², which makes 0.85 of the added species per nm².", "definition": "A binding energy is the energy that takes one electron out of that atom's core shell, with the other electrons relaxed and the nuclei held, as in the main line of an X-ray photoelectron spectrum (XPS). It counts from the clean face's vacuum level, with the substrate's own lines held where they are on the clean face, as spectra are aligned in practice. A measured spectrum counts from the sample's Fermi level, and so lies several eV lower, so it's the distances between the lines here, the substrate's included, that compare with one. A shift is this line less the other, so that a positive one is a higher binding energy. Its initial-state part is the change in the depth of the shell's Kohn–Sham level without a hole, and its final-state part is the rest, which is negative where the hole is better screened. Satellites, multiplets and vibrations are left out.", "method": "Plane-wave PAW DFT in VASP 6.6.1, in r²SCAN, HSE06 and PBEsol, all on that one structure, with a cutoff of 450 eV, real-space projectors, Gaussian smearing of 0.05 eV, a shifted 2×2 mesh, and the Coulomb kernel cut off across the vacuum. The PAW files are Si_GW, H, N_GW, O and C. Each energy is the difference of two self-consistent total energies, with and without the hole (ΔSCF). The hole is spherical and has no spin, and the rest of the core is frozen. The runs have no spin. The electron leaves the slab. Our own classical correction turns the thin slab, with a hole in every cell, into a thick solid with one hole. It treats the hole as a charge in a layered dielectric (after Komsa and Pasquarello, Phys. Rev. Lett. 110, 095505, 2013), whose permittivity is the slab's own answer to a field in r²SCAN. With a hole the bands' fillings are held, with few or no empty bands, so VASP's warnings of too few bands and of their order are expected. The energy is minimised until a step gains under 3 meV, or for at most 16 steps (twice, if those still gain over 30), in PBEsol from the ground state's orbitals, and then in each other functional from the last one's. That aims at the state which grows out of the ground state, though where the hole pulls an empty level down, electrons can drift into it. HSE06 took one point of that mesh, plus r²SCAN's change from there to the whole mesh. Charges are Bader's, from critic2, and count the hole's own. They're only a rough guide to a shift, since a hole makes its atom's basin swell, and the border between two atoms of one element moves easily. So a species' gain of Bader electrons overstates what the hole draws from the slab, most of all where its atom is bonded to the surface. A bond here is a distance within about 0.4 Å of the sum of two covalent radii.", "scale": "The calculation gives only differences, so each functional is made to match one measured line of each element, which no shift depends on: O 1s at 539.9 eV in H2O gas (as given by Ozaki et al., 2016); C 1s at 290.84 eV in CH4 gas (as given by Wang and Chong, 2025); Si 2p3/2 at 107.1 eV in SiH4 gas (our estimate from the 107.3 eV that Ozaki et al., 2016 give for Si 2p, which we take for the doublet's centre).", "known_errors": "Our lab check was on bare and ended faces of Si, Ge, diamond and SiC, small organic molecules on Si and Ge, and bare III–V faces. r²SCAN missed 31 measured shifts between two lines of one element in one sample by 0.12 eV on average, or 25% of their mean size (HSE06 by 0.12 eV and PBEsol by 0.14 eV), and by 0.6 at most, and had the right sign in 24 of the 25 of 0.2 eV or more. It missed 6 distances between lines of unlike elements by 0.17 eV on average, or 0.06% (HSE06 by 0.16 eV and PBEsol by 0.24 eV), and by 0.3 at most. In a change of those from one species or surface to another it missed by 0.23 eV, or 25% of the changes' mean size. That met our own marks. On the molecules by which we chose the PAW files, r²SCAN's shifts differed on average from those of all-electron PySCF, whose whole core relaxes, by 0.03 eV for O (2%; 8 molecules; 0.05 eV in the final-state part alone), 0.05 eV for C (1%; 10 molecules; 0.03 eV in the final-state part alone) and 0.18 eV for Si (7%; 6 molecules; 0.11 eV in the final-state part alone). In tests on a few insulators and semiconductors, a line moved by 0.03 eV on average and 0.16 at most with the holes twice as far apart, at the same coverage (21 holes, in PBEsol); by 0.03 eV on average and 0.10 at most with a thicker slab (9 holes, in PBEsol); by 0.01 eV on average and 0.08 at most with a finer k-mesh (15 holes, in PBEsol); by 0.03 eV on average and 0.13 at most with a cutoff of 600 eV and exact projectors (9 holes, in r²SCAN). No shift of a surface species from a free molecule was checked against measurements, and such a one also has the error of the face's vacuum level. The lines are for this coverage, and include the field of the species in the other cells. In three PBEsol tests outside metals, a quarter of the coverage moved a line by 0.14 to 0.37 eV, or 14 to 27% of the species' change to the vacuum level. A line also depends on its structure: bonds 0.02 Å shorter moved one molecule's Hf 4f by 0.22 eV.", "substrate": {"about": "Its own lines are of a hole on one atom near the clean slab's middle, which is only 6 Å under its outermost atoms, moved by their initial-state shifts to the mean of that element's atoms there.", "binding_energy_eV": {"Si 2p3/2": {"r²SCAN": 103.25, "HSE06": 103.36, "PBEsol": 103.39}}, "standard_deviation_of_those_atoms'_levels_in_r²SCAN_eV": {"Si": 0.16}, "electronic_permittivity_in_the_slab's_middle_in_r²SCAN": 10.9, "change_of_the_vacuum_level_from_the_clean_face's_in_r²SCAN_eV": -0.05}, "lines": [{"line": "O 1s", "atom": "O1", "which_is": "O in CH2O2, bonded to C, and to Si of the surface", "atoms_like_it_with_itself": 1, "bond_lengths_ang": {"C": [1.39], "surface Si": [1.67]}, "height_over_the_clean_face's_outermost_heavy_atom_ang": -0.5, "binding_energy_eV": {"r²SCAN": 535.93, "HSE06": 535.88, "PBEsol": 535.98}, "shifts": [{"from": "free HCOOH's O bonded to C", "eV": {"HSE06": -2.99, "PBEsol": -2.98}, "initial-state_part_in_r²SCAN_eV": -0.11, "final-state_part_in_r²SCAN_eV": -2.84}], "in_r²SCAN": {"bader_charge_without_and_with_the_hole_e": [-1.41, -0.82], "species'_gain_of_bader_electrons_with_the_hole": 0.33, "correction_for_the_hole's_images_already_included_eV": 2.52}}, {"line": "C 1s", "atom": "C2", "which_is": "C in CH2O2, bonded to H and 2 O, and to Si of the surface", "atoms_like_it_with_itself": 1, "bond_lengths_ang": {"H": [1.1], "O": [1.39, 1.43], "surface Si": [1.95]}, "height_over_the_clean_face's_outermost_heavy_atom_ang": -0.2, "binding_energy_eV": {"r²SCAN": 291.33, "HSE06": 291.41, "PBEsol": 291.28}, "shifts": [{"from": "free HCOOH's C bonded to H and 2 O", "eV": {"r²SCAN": -4.4, "HSE06": -4.5, "PBEsol": -4.3}, "initial-state_part_in_r²SCAN_eV": -1.08, "final-state_part_in_r²SCAN_eV": -3.32}], "in_r²SCAN": {"bader_charge_without_and_with_the_hole_e": [0.54, -0.24], "species'_gain_of_bader_electrons_with_the_hole": 0.39, "correction_for_the_hole's_images_already_included_eV": 2.58}}, {"line": "O 1s", "atom": "O3", "which_is": "O in CH2O2, bonded to H and C", "atoms_like_it_with_itself": 1, "bond_lengths_ang": {"H": [0.97], "C": [1.43]}, "height_over_the_clean_face's_outermost_heavy_atom_ang": 0.3, "binding_energy_eV": {"r²SCAN": 536.81, "HSE06": 536.81, "PBEsol": 536.78}, "shifts": [{"from": "free HCOOH's O bonded to H and C", "eV": {"r²SCAN": -3.94, "HSE06": -3.94, "PBEsol": -3.98}, "initial-state_part_in_r²SCAN_eV": -1.35, "final-state_part_in_r²SCAN_eV": -2.59}], "in_r²SCAN": {"bader_charge_without_and_with_the_hole_e": [-1.22, -0.78], "species'_gain_of_bader_electrons_with_the_hole": 0.31, "correction_for_the_hole's_images_already_included_eV": 2.64}}, {"line": "Si 2p3/2", "atom": "Si4", "which_is": "surface Si bonded to H and 2 Si, and to C of the species", "atoms_like_it_with_itself": 1, "bond_lengths_ang": {"H": [1.5], "Si": [2.34, 2.35], "species C": [1.95]}, "height_over_the_clean_face's_outermost_heavy_atom_ang": -1.6, "binding_energy_eV": {"r²SCAN": 103.84, "HSE06": 103.93, "PBEsol": 103.88}, "shifts": [{"from": "the substrate's own line", "eV": {"r²SCAN": 0.59, "HSE06": 0.58, "PBEsol": 0.49}, "initial-state_part_in_r²SCAN_eV": 0.13, "final-state_part_in_r²SCAN_eV": 0.46}], "in_r²SCAN": {"bader_charge_without_and_with_the_hole_e": [1.12, -0.06], "correction_for_the_hole's_images_already_included_eV": 2.4}}, {"line": "Si 2p3/2", "atom": "Si5", "which_is": "surface Si bonded to N and 2 Si, and to O of the species", "atoms_like_it_with_itself": 1, "bond_lengths_ang": {"N": [1.71], "Si": [2.33, 2.37], "species O": [1.67]}, "height_over_the_clean_face's_outermost_heavy_atom_ang": -1.6, "binding_energy_eV": {"r²SCAN": 104.62, "HSE06": 104.7, "PBEsol": 104.59}, "shifts": [{"from": "the substrate's own line", "eV": {"r²SCAN": 1.38, "HSE06": 1.34, "PBEsol": 1.21}, "initial-state_part_in_r²SCAN_eV": 0.68, "final-state_part_in_r²SCAN_eV": 0.7}], "in_r²SCAN": {"bader_charge_without_and_with_the_hole_e": [1.6, 0.79], "correction_for_the_hole's_images_already_included_eV": 2.39}}], "agreement_of_the_functionals": {"shifts_whose_sign_they_agree_on": 5, "shifts_whose_sign_they_disagree_on": 0, "their_mean_span": "0.11 eV, or 4% of the shifts' mean size"}, "clean_face's_top_atoms'_binding_energies_in_r²SCAN_eV": ["Si bonded to N and 3 Si, 1.7 Å deep: 103.94", "Si bonded to H and 3 Si, 1.7 Å deep: 103.53", "Si bonded to 4 Si, 2.9 Å deep: 103.11"], "structure": {"about": "In Å, with z along the outward normal. The atoms with lines are numbered, and the rest of the species and the slab's nearest atoms follow.", "cell_ang": [[10.872, 0.0, 0.0], [0.0, 10.872, 0.0], [0.0, 0.0, 22.0]], "atoms": ["O1 0.00 0.00 0.00", "C2 0.45 -1.27 0.36", "O3 -0.67 -2.01 0.85", "Si4 1.43 -2.16 -1.07", "Si5 -1.16 0.60 -1.04", "H -0.53 -2.95 0.70", "H 1.15 -1.11 1.19", "H 2.35 -3.10 -0.33", "N -2.27 1.58 -0.19", "H -1.38 -4.75 0.21", "Si 0.15 1.96 -2.41", "Si 0.04 -3.48 -2.41", "Si 2.77 -0.72 -2.36", "Si -2.53 -0.84 -2.32", "H -3.10 1.20 0.25", "H -1.97 2.43 0.28", "H -3.17 -2.03 1.15", "Si -1.78 -4.37 -1.19", "H 1.05 2.71 1.05", "N -3.91 -2.39 0.55", "Si -3.47 -2.65 -1.11", "H 3.44 -4.48 0.69", "H 4.02 0.76 0.25"]}, "run_times": ["the ground state of a slab in VASP, in PBEsol and then r²SCAN, with its answer to a field (93 atoms): 401 s on 16 vCPUs (AMD EPYC).", "the ground state of a slab in VASP, in PBEsol and then r²SCAN and then HSE06 (93 atoms): 601 s on 16 vCPUs (AMD EPYC).", "a core hole of a slab in VASP, in PBEsol and then r²SCAN, 5 runs (93 atoms): 243 to 300 s each on 16 vCPUs (AMD EPYC, Intel Xeon).", "a core hole of a slab in VASP, in PBEsol and then r²SCAN and then HSE06, 5 runs (93 atoms): 317 to 456 s each on 16 vCPUs (AMD EPYC)."]}